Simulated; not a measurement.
{"formula": "C6H14ClNO3Zn", "space_group": "P-1", "property": "band gap", "method": {"name": "HSE06, without phonons or spin–orbit coupling, but for the values that name the coupling", "program": "dft", "known_error": "In our tests on crystals of molecules or rare-gas atoms, HSE06's gap was 2 to 4.6 eV narrower than our G₀W₀'s and 3.8 narrower than one measured band gap, though 0.3 above one edge of absorption."}, "notes": ["HSE06's band edges were sought on its k-mesh, at points where the ground state's bands lie at or near their edges, and where its own levels pointed to a narrower gap. So a place that symmetry doesn't fix is usually taken from those bands, and is only rough.", "Coordinates of k are in the reciprocal axes of the conventional cell."], "values": {"band_gap_eV": 6.54, "gap_type": "indirect, but nearly direct", "valence_top_at": "zone-boundary point k = (0.5, 0, 0)", "conduction_bottom_at": "near k = (0.28, 0.06, −0.02)", "least_direct_gap_eV": 6.55, "least_direct_gap_at": "zone-boundary point k = (0.5, 0, 0)", "band_gap_with_spin_orbit_eV": 6.54}, "structure": {"cell": {"a": 7.28, "b": 7.918, "c": 8.223, "alpha": 89.15, "beta": 76.48, "gamma": 74.9}, "sites": [["N", "2i", 0.1509, 0.215, 0.2652], ["H", "2i", 0.0452, 0.9365, 0.6534], ["H", "2i", 0.0734, 0.7599, 0.5115], ["H", "2i", 0.0508, 0.4832, 0.3276], ["H", "2i", 0.1827, 0.8501, 0.2446], ["H", "2i", 0.231, 0.5505, 0.6938], ["H", "2i", 0.2206, 0.5426, 0.9695], ["H", "2i", 0.2328, 0.8653, 0.9685], ["H", "2i", 0.2424, 0.3722, 0.4215], ["H", "2i", 0.3019, 0.0323, 0.4143], ["H", "2i", 0.3391, 0.7284, 0.6679], ["H", "2i", 0.3445, 0.5617, 0.183], ["H", "2i", 0.443, 0.8028, 0.1756], ["H", "2i", 0.4487, 0.0928, 0.2314], ["H", "2i", 0.4795, 0.3407, 0.1431], ["Zn", "2i", 0.1371, 0.2169, 0.0069], ["C", "2i", 0.0441, 0.7994, 0.6445], ["C", "2i", 0.1888, 0.3811, 0.3066], ["C", "2i", 0.2036, 0.691, 0.7237], ["C", "2i", 0.3051, 0.9032, 0.1844], ["C", "2i", 0.3097, 0.0618, 0.2825], ["C", "2i", 0.3332, 0.4298, 0.1607], ["O", "2i", 0.1531, 0.7211, 0.9005], ["O", "2i", 0.2707, 0.4198, 0.0098], ["O", "2i", 0.2843, 0.9538, 0.0201], ["Cl", "2i", 0.1785, 0.2022, 0.7269]], "relaxed_in": "r²SCAN+rVV10", "starting_structure": "a measured one from the Crystallography Open Database"}, "ground_state": {"method": "r²SCAN+rVV10", "program": "dft", "energy_above_hull_meV_per_atom": 157, "band_gap_eV": 5.28, "magnetic_order": "none"}, "notes_on_the_results": {"notes": ["At their nearest, the two edges' k-points lie 0.22 Å⁻¹ apart.", "Spin–orbit coupling doesn't change the gap in r²SCAN on this structure, and so is taken not to change HSE06's."]}, "run_times": {"this_property": ["HSE06 single point with band energies (52 atoms, 12 k-points, bands at 7 k-points): 26 s on 16 vCPUs (Intel Xeon).", "r²SCAN single point, 2 runs (52 atoms): 30 s (24 k-points) and 33 s (96 k-points) on 4 vCPUs.", "r²SCAN single point with band energies (52 atoms, 24 k-points, bands at 120 k-points): 49 s on 16 vCPUs (Intel Xeon).", "r²SCAN single point with band energies (52 atoms, 24 k-points, bands at 32 k-points): 37 s on 4 vCPUs (Intel Xeon 6975P-C).", "r²SCAN+SOC single point with band energies (52 atoms, 24 k-points, with a search for the band edges over many further k-points): 22 s on 16 vCPUs (AMD EPYC).", "Together these used 33 vCPU-minutes.", "Of these, the runs added for a study of the band edges with spin–orbit coupling (methods run: r²SCAN, r²SCAN+SOC) used 26 vCPU-minutes.", "A calculation may also rest on runs that weren't added for it."]}}